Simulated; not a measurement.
{"formula": "LaCuGa2", "space_group": "Cmcm", "property": "electric field gradients and quadrupole couplings", "method": {"name": "r²SCAN", "program": "dft", "known_error": "In our tests on 74 crystals, 83 quadrupole couplings of various elements lay typically 10% from the measured ones, and within 25% four times in five, though small ones can be far off."}, "notes": ["The gradients are for atoms at rest. Vzz is the tensor's principal value of largest size. A coupling is the size of eQVzz/h, for the isotope's tabulated quadrupole moment Q (Stone, IAEA, INDC(NDS)-0833, 2021)."], "caution": "Some of these results are doubtful; see the notes after them.", "structure": {"cell": {"a": 4.59, "b": 10.34, "c": 6.615}, "sites": [["La", "4c", 0, 0.0986, 0.25], ["Cu", "4c", 0, 0.7978, 0.25], ["Ga", "8f", 0, 0.3767, 0.057]], "relaxed_in": "r²SCAN", "starting_structure": "a calculated one from the Alexandria database"}, "values": {"sites": {"La": {"Vzz_1e21_V_per_m2": 4.35, "asymmetry": 0.8, "isotope": "139La", "quadrupole_coupling_size_MHz": 21.7, "highest_NQR_line_MHz": 4.32}, "Cu": {"Vzz_1e21_V_per_m2": -1.13, "asymmetry": 0.52, "Vzz_axis": "along a", "isotope": "63Cu", "quadrupole_coupling_size_MHz": 5.99, "highest_NQR_line_MHz": 3.13}, "Ga": {"Vzz_1e21_V_per_m2": -1.99, "asymmetry": 0.48, "isotope": "69Ga", "quadrupole_coupling_size_MHz": 8.24, "highest_NQR_line_MHz": 4.27}}}, "ground_state": {"method": "r²SCAN", "program": "dft", "energy_above_hull_meV_per_atom": 109, "magnetic_order": "none"}, "notes_on_the_results": {"notes": ["By Löwdin's projections, Cu's d orbitals hold 9.67 electrons, and dxy + dx²−y² − (dxz + dyz)/2 − dz² is −0.02, with z along the axis of Vzz. These counts move charge from anions to cations, so they compare only between sites with like neighbours, and to about 0.03 electron. A positive imbalance makes Vzz more positive, but uneven p orbitals, which aren't counted, often outweigh it.", "At La and Ga, a coarser mesh of k-points may change the gradient by up to a quarter, or by 0.04 × 10²¹ V/m² where it is small.", "Where the asymmetry is near 1, Vzz's sign and axis say little.", "The remaining notes are on the crystal's structure and ground state.", "Another structure of this formula, one from OQMD in space group Cmmm, lies 69 meV per atom below the crystal."]}, "run_times": {"this_property": ["r²SCAN single point with electric field gradients, 2 runs (8 atoms): 17 s (1,344 k-points) and 32 s (2,560 k-points) on 16 vCPUs (Intel Xeon).", "r²SCAN single point (8 atoms, 576 k-points): 46 s on 4 vCPUs (Intel Xeon).", "Together these used 16 vCPU-minutes."]}}